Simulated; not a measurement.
{"formula": "HoPd2Ge2", "space_group": "I4/mmm", "property": "plasma frequency and Fermi velocity", "method": {"name": "r²SCAN", "program": "Our DFT code and BoltzTraP2 26.3.1", "known_error": "In our tests on 28 metals, its plasma frequencies missed the measured ones by 13% in the median and were mostly too high, most of all in the magnets Fe and FeSn, at 1.7 and 2.6 times the measured."}, "notes": ["BoltzTraP2 interpolated the bands from 525 irreducible k-points. The sums over the Fermi surface are at 300 K, without spin–orbit coupling. The plasma frequency is Drude's, unscreened. All electrons are taken to have one mean free path λ, which isn't calculated. Correlations that make electrons heavier are left out.", "The remaining notes are on the crystal's structure and ground state.", "Ho is calculated as trivalent, with its 4f electrons held in the core, so their moment and levels are left out. Its PAW file is pslibrary's, regenerated with an added f projector that was set by agreement with VASP."], "structure": {"cell": {"a": 4.211, "c": 10.149}, "sites": [["Ho", "2a", 0, 0, 0], ["Pd", "4d", 0, 0.5, 0.25], ["Ge", "4e", 0, 0, 0.3816]], "relaxed_in": "r²SCAN", "starting_structure": "a measured one from the Crystallography Open Database"}, "values": {"plasma_frequency_eV": 5.57, "rms_fermi_velocity_1e5_m_per_s": 6.93, "resistivity_times_mean_free_path_1e-16_ohm_m2": 11.4, "lowest_plasma_frequency_eV": 4.66, "highest_plasma_frequency_eV": 7.05, "resistivity_times_mean_free_path_along_best_axis_1e-16_ohm_m2": 7.64, "resistivity_times_mean_free_path_along_worst_axis_1e-16_ohm_m2": 15.2}, "ground_state": {"method": "r²SCAN", "program": "our DFT code", "energy_above_hull_meV_per_atom": 0, "magnetic_order_without_4f_moments": "none"}, "notes_on_the_results": {"notes": ["The plasma frequency is 4.66 eV in the ab plane and 7.05 along c, with a root mean square of 5.57. On their own k-mesh, these sums have 0.44 states per eV and atom at the Fermi level.", "The resistivity times λ is 15.2 × 10⁻¹⁶ Ω m² in the ab plane and 7.64 along c, with a harmonic mean of 11.4."]}, "run_times": {"this_property": ["Our DFT code, r²SCAN single point with band energies, 4 runs (5 atoms, 512 k-points): from 10 s (bands at 89 k-points) to 25 s (bands at 320 k-points) on 4 vCPUs (AMD EPYC), summing to 72 s.", "Our DFT code, r²SCAN single point with band energies (5 atoms, 512 k-points, bands at 525 k-points): 12 s on 16 vCPUs (AMD EPYC).", "BoltzTraP2, band interpolation and Boltzmann transport, 3 runs (5 atoms, 4 bands): from 9 s (210 irreducible k-points) to 10 s (525 irreducible k-points) on 4 vCPUs (AMD EPYC), summing to 29 s.", "Together these used 9.9 vCPU-minutes."]}}